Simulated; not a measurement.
{"formula": "SrNiAu11", "space_group": "C2/m", "property": "magnetic ground state among collinear orders", "method": {"name": "r²SCAN", "program": "dft", "known_error": "On metals of V to Ni other than oxides and halides in our tests, it told rightly whether a magnet has a net moment or is an antiferromagnet in 82 of 96, made strong magnets' net moments 14% too large on average, and gave moments to 13 of 22 that have no magnetic order. Its competing phases and elements may have used any of our builds. Put on one zero, their energies agreed within 0.13 meV per atom in nine of ten, but about one magnetic run in fifty ended in another state."}, "notes": ["The moments are spins alone, and a site's is that within a sphere whose radius is about 0.4 of its atom's shortest bond.", "The values with spin–orbit coupling rest on a further run, with no atom moved and the spins started along c. All the others leave it out.", "Plain r²SCAN's moments in the antiferromagnetic metals that we tested were about right where the measured ones are large, but 1 to 2 μB too high where those are about 2 μB or less. Plain r²SCAN also gives moments, small or large, to many metals that have no magnetic order."], "caution": "Some of these results are doubtful; see the notes after them.", "structure": {"cell": {"a": 5.6, "b": 13.21, "c": 7.153, "beta": 112.8}, "sites": [["Sr", "2a", 0, 0, 0], ["Ni", "2d", 0, 0.5, 0.5], ["Au", "2c", 0, 0, 0.5], ["Au", "4e", 0.25, 0.25, 0], ["Au", "8j", 0.1005, 0.3937, 0.2209], ["Au", "8j", 0.2012, 0.1685, 0.3569]], "relaxed_in": "r²SCAN", "starting_structure": "a calculated one from the Alexandria database"}, "values": {"magnetic_order": "antiferromagnetic", "kind_of_order_is_decided_in_this_method": true, "net_moment_μB_per_formula_unit": 0.0, "site_moments_μB": {"Ni": [0.48, -0.48]}, "with_spin_orbit": {"sizes_of_spin_moments_μB": {"Ni": 0.49}}, "without_it_on_the_same_k_points": {"sizes_of_spin_moments_μB": {"Ni": 0.54}}, "list_of_orders": [{"order": "the ground state's order (spins opposed in none of the Ni–Ni pairs at 5.62 Å, all at 7.15 Å and 1/3 at 7.17 Å)", "energy_meV_per_magnetic_atom": -4.5}, {"order": "spins opposed in none of the Ni–Ni pairs at 5.62 Å, none at 7.15 Å and 2/3 at 7.17 Å", "energy_meV_per_magnetic_atom": -2.5}, {"order": "spins opposed in all of the Ni–Ni pairs at 5.62 Å, none at 7.15 Å and 2/3 at 7.17 Å", "energy_meV_per_magnetic_atom": -1.9}, {"order": "parallel spins (0.2 μB on Ni)", "energy_meV_per_magnetic_atom": 0}]}, "ground_state": {"method": "r²SCAN", "program": "dft", "energy_above_hull_meV_per_atom": 24}, "notes_on_the_results": {"notes": ["By their coarse meshes of k-points, the list's energies can be several meV off.", "Spins are parallel out to 5.60 Å, and opposed in all of the Ni–Ni pairs at 7.15 Å and in 1/3 at 7.17 Å. The spins form alternating (001) layers, 6.6 Å apart. DFT often gives a metal weak moments that the real one lacks, so this one's may not be real.", "This is the lowest state found from seven collinear starts. The list's distances and energies, per Ni, are from rougher runs with fewer k-points, on the structure relaxed from parallel spins. With the two compared states relaxed and with the full k-points, this state lies 6.2 meV per Ni below parallel spins. The list leaves out the state without moments, which lies at +1.1."]}}